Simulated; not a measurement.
{"formula": "InAlP2Se8", "space_group": "P222", "property": "refractive index and optical absorption", "method": {"name": "r²SCAN+rVV10 by independent particles, moved to HSE06's gap, without excitons, local fields, phonons or spin–orbit coupling", "program": "dft", "known_error": "In our tests on 54 crystals with direct gaps over 1.2 eV, it missed the refractive index measured below the gap by 3% on average, while Abbe numbers were about a quarter too high, and absorption near the edge was often only half the measured."}, "notes": ["Local fields would lower the index and the absorption most for light polarised perpendicular to its chains.", "The onsets share the error of HSE06's gap. In our tests on 150 semiconductors to which it gave 1 to 4 eV, HSE06 missed the measured gap by 0.3 eV on average, and was up to about 1 eV too narrow in ionic ones.", "Coordinates of k are in the reciprocal axes of the conventional cell.", "The remaining notes are on the crystal's structure and ground state.", "The gap in r²SCAN+rVV10 is typically 20 to 30% too narrow, by our tests."], "structure": {"cell": {"a": 6.009, "b": 6.404, "c": 9.333}, "sites": [["In", "1a", 0, 0, 0], ["Al", "1g", 0, 0.5, 0.5], ["P", "1c", 0, 0.5, 0], ["P", "1h", 0.5, 0.5, 0.5], ["Se", "4u", 0.2202, 0.2906, 0.1293], ["Se", "4u", 0.2709, 0.2908, 0.6208]], "relaxed_in": "r²SCAN+rVV10", "starting_structure": "a calculated one, made by putting other elements into a structure from the Materials Project or the Crystallography Open Database and relaxing it with the learned potential PET-OMat"}, "values": {"refractive_index_at_long_wavelengths": 2.34, "electronic_permittivity": 5.49, "refractive_index_at_589_nm": 2.5, "refractive_index_at_589_nm_by_polarisation": {"along a": 2.54, "along b": 2.54, "along c": 2.42}, "birefringence_at_long_wavelengths": 0.14, "birefringence_at_589_nm": 0.123, "abbe_number": null, "onset_of_direct_absorption_at_1_per_μm_eV": 2.92, "onset_above_band_gap_eV": 0.25, "onset_of_direct_absorption_at_10_per_μm_eV": 3.14, "direct_absorption_at_589_nm_per_μm": 0, "efficiency_of_an_ideal_solar_cell_0.5_μm_thick_by_direct_absorption_percent": 5.4}, "ground_state": {"method": "r²SCAN+rVV10", "program": "dft", "energy_above_hull_meV_per_atom": 81, "magnetic_order": "none"}, "notes_on_the_results": {"notes": ["Every transition is moved up by 0.68 eV, which makes the least direct gap 2.72 eV, as in HSE06. The band gap in HSE06 is 2.66 eV, and without phonons nothing is absorbed between the two.", "The transition across r²SCAN+rVV10's least direct gap, at the zone-boundary point k = (0, 0.5, 0), is weak: its Kane energy 2|p|²/m is 0.01 eV, as a mean over polarisations (0.03 along a, 0.00 along b and 0.00 along c). The first transition at that point whose mean Kane energy is 1 eV or more lies 2.11 eV higher.", "Some polarisation reaches 1 per μm at 2.90 eV, and at 2.98 eV all of them do, a spread of 0.09 eV. By axis, it is first reached at 2.92 eV along a, 2.98 eV along b and 2.90 eV along c.", "Up to 10 eV, the mean ε₂, smoothed, has peaks of 6.6 at 5.3 eV, 6.6 at 5.9 eV and 7.5 at 7.4 eV.", "The mean index rises by 0.1560 from 656 to 486 nm, for an Abbe number of 9.6, which doesn't count, since the crystal absorbs at or near those wavelengths.", "Sunlight (AM1.5G) offers 4.4 mA/cm² above the band gap of 2.66 eV, of which a film 500 nm thick on a mirror, with no reflection at its front, absorbs 2.5 by direct transitions. With only the radiative loss of a perfect absorber with that gap, a film's efficiency would be 5.4%."]}, "run_times": {"this_property": ["HSE06 single point with band energies (12 atoms, 24 k-points, bands at 8 k-points): 36 s on 16 vCPUs (AMD EPYC).", "r²SCAN+rVV10 single point with independent-particle optics, 2 runs (12 atoms, 75 k-points): 50 s (1 k-point for the optics, 23 empty bands) and 9.2 min (64 empty bands) on 4 vCPUs (AMD EPYC).", "Together these used 50 vCPU-minutes."]}}